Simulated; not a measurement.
{"formula": "Fe3Co4Al", "space_group": "P4/mmm", "property": "magnetocrystalline anisotropy and orbital moments", "method": {"name": "r²SCAN with spin–orbit coupling, in the projected form, by second variation, summed by tetrahedra, without the spins' canting", "program": "dft", "known_error": "On 20 ferromagnetic metals in our tests, given their measured structures and orders, it had the measured easy direction for 16 and the anisotropy constant within a factor of two for 10, but another order can reverse its sign. r²SCAN has no unique form for spins that can tilt. On 60 random magnets with small cells, in the DFT code but with smearing, older PAW data and coarser k-meshes, the spin–orbit part in its multicollinear form, which we trust less, differed from the projected form's by a median of 21%, and had the other sign for 6."}, "notes": ["The anisotropy is for 0 K, and includes the dipolar energy. We haven't tested the orbital moments against measurements.", "An element's sites are numbered as they come in the structure.", "The remaining notes are on the crystal's structure and ground state.", "r²SCAN can give a metal moments that are too large, or that the real one lacks, and can choose the wrong order."], "values": {"anisotropy_constant_MJ_per_m3": -0.12, "anisotropy_energy_meV_per_magnetic_atom": -0.01, "easy_plane_at_right_angles_to": "c", "direction_is_clear_of_the_k_point_error": true, "field_that_turns_it_out_of_the_plane_T": 0.16, "spin_magnetisation_T": 1.9, "orbital_moments_μB": {"spins along c": {"Fe1": 0.05, "Fe2": 0.046, "Fe3": 0.048, "Co": 0.055, "Al": -0.002}, "spins along a": {"Fe1": 0.051, "Fe2": 0.051, "Fe3": 0.045, "Co": 0.055, "Al": -0.002}}}, "structure": {"cell": {"a": 4.013, "c": 5.683}, "sites": [["Fe", "1a", 0, 0, 0], ["Fe", "1b", 0, 0, 0.5], ["Fe", "1c", 0.5, 0.5, 0], ["Co", "4i", 0, 0.5, 0.2445], ["Al", "1d", 0.5, 0.5, 0.5]], "relaxed_in": "r²SCAN", "starting_structure": "a calculated one from the Alexandria database"}, "ground_state": {"method": "r²SCAN", "program": "dft", "energy_above_hull_meV_per_atom": 0, "magnetic_order": "ferromagnetic"}, "notes_on_the_results": {"notes": ["Spin–orbit coupling is added to the collinear state by second variation. In r²SCAN the spin moments within atomic spheres are Fe1 3.08, Fe2 3.03, Fe3 3.04, Co 1.70, Al −0.09 μB. The magnetic atoms are taken to be those of Fe1, Fe2, Fe3 and Co.", "The spins lie in the plane at right angles to c. Along c they cost 0.0100 meV per magnetic atom more, so K = −0.123 MJ/m³, to within about 0.006 from the k-points and how they are summed.", "In meV per magnetic atom, the energy along a less that along c is made of −0.0063 from spin–orbit coupling in second variation with smearing, −0.0002 from removing the smearing and −0.0035 from the dipolar fields between the atoms (without a sample's shape). Half the change in each element's spin–orbit energy is Fe −0.0047, Co −0.0017, Al +0.0001. That splits what two elements cause together equally between them, and would add up to the first part if second order were exact.", "Orbital moments are means over a site's atoms, projected on orthogonalised (Löwdin) atomic orbitals, in second variation, and positive where parallel to the atom's spin.", "As a magnet it has no easy axis, and so no magnetic hardness.", "The dipolar part is summed over the spin density of the run without spin–orbit coupling. It leaves out each atom's field on itself, taking an atom to be all the points that lie nearest to it.", "In its projected form, r²SCAN sees the spin density only along the direction that is being tested, so a tilt of the spins away from that direction has no exchange field. Symmetry lets the spins cant when they lie along some of these directions. The projected form leaves out the energy of that canting, which can exceed the whole anisotropy, and reverse its sign.", "The finest k-mesh has 4,536 points. The directions' energies are summed on it by tetrahedra, which have no smearing but converge more slowly with the k-mesh. The density, the spin and orbital moments and the elements' shares have a Gaussian smearing of 0.1 eV. The PAW data and the cutoff, of 561 eV, are the defaults of the DFT code."]}, "run_times": {"this_property": ["r²SCAN single point (8 atoms, 567 k-points, spin-polarised): 16 s on 4 vCPUs (Intel Xeon).", "NumPy and SciPy, dipolar sum over the spin density: 3 s on 4 vCPUs (Intel Xeon).", "r²SCAN single point with force-theorem magnetic anisotropy, continued from the converged state (8 atoms, 567 k-points, 4,536-point k-mesh for the non-self-consistent bands, spin-polarised): 2.9 min on 4 vCPUs (Intel Xeon).", "Together these used 13 vCPU-minutes."]}}